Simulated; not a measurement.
{"formula": "BaSr2CdBr8", "space_group": "P2/m", "property": "spin–orbit splittings at the band edges", "method": {"name": "r²SCAN with spin–orbit coupling", "program": "dft", "known_error": "In our tests on 11 semiconductors with no atom heavier than tellurium, r²SCAN's split-off energies were typically 5% under the measured ones (in Carrier and Wei, arXiv:cond-mat/0403409), while its gaps are usually too narrow, and its spin splittings have had only one test against measurement (Sakano et al., arXiv:1205.3005)."}, "notes": ["The bands, and so the gap, were made self-consistent with spin–orbit coupling, with no atom moved.", "The crystal has an inversion, which with time reversal keeps every level twofold, so no band's spins are split.", "The remaining notes are on the crystal's structure and ground state.", "The gap of a halide in r²SCAN+rVV10 is typically 25 to 35% too narrow, by our tests."], "structure": {"cell": {"a": 6.811, "b": 9.145, "c": 6.926, "beta": 90.08}, "sites": [["Ba", "1a", 0, 0, 0], ["Sr", "2l", 0.5, 0.2627, 0.5], ["Cd", "1b", 0, 0.5, 0], ["Br", "2m", 0.2558, 0, 0.62], ["Br", "2n", 0.2345, 0.5, 0.6623], ["Br", "4o", 0.2433, 0.2811, 0.141]], "relaxed_in": "r²SCAN+rVV10", "starting_structure": "a calculated one from the Alexandria database"}, "values": {"r²SCAN_gap_without_the_coupling_eV": 3.76, "r²SCAN_gap_with_the_coupling_eV": 3.67, "valence_top_at": "Γ", "conduction_bottom_at": "Γ", "valence_spin_splitting_meV": 0, "valence_spin_splitting_coefficient_α_eV_Å": 0, "conduction_spin_splitting_meV": 0, "conduction_spin_splitting_coefficient_α_eV_Å": 0}, "ground_state": {"method": "r²SCAN+rVV10", "program": "dft", "energy_above_hull_meV_per_atom": 89, "magnetic_order": "none"}, "notes_on_the_results": {"notes": ["Without the coupling, neither edge is a threefold level that lies clear of the other bands, so no split-off energy is given."]}, "run_times": {"this_property": ["r²SCAN single point, 2 runs (12 atoms): 19 s (24 k-points) and 29 s (96 k-points) on 4 vCPUs (Intel Xeon).", "r²SCAN single point with band energies (12 atoms, 24 k-points, bands at 64 k-points): 13 s on 16 vCPUs (Intel Xeon).", "r²SCAN single point with band energies (12 atoms, 24 k-points, bands at 29 k-points): 43 s on 4 vCPUs (Intel Xeon).", "r²SCAN+SOC single point with band energies (12 atoms, 24 k-points, with a search for the band edges over many further k-points): 26 s on 16 vCPUs (Intel Xeon).", "Together these used 16 vCPU-minutes."]}}